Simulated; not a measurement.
{"formula": "K2PtSe2", "space_group": "Immm", "property": "spin–orbit splittings at the band edges", "method": {"name": "r²SCAN with spin–orbit coupling", "program": "dft", "known_error": "In our tests on 11 semiconductors with no atom heavier than tellurium, r²SCAN's split-off energies were typically 5% under the measured ones (in Carrier and Wei, arXiv:cond-mat/0403409), while its gaps are usually too narrow, and its spin splittings have had only one test against measurement (Sakano et al., arXiv:1205.3005)."}, "notes": ["The bands, and so the gap, were made self-consistent with spin–orbit coupling, with no atom moved.", "The crystal has an inversion, which with time reversal keeps every level twofold, so no band's spins are split.", "Coordinates of k are in the reciprocal axes of the conventional cell.", "The remaining notes are on the crystal's structure and ground state.", "The gap in r²SCAN+rVV10 is typically 20 to 30% too narrow, by our tests."], "caution": "The crystal's structure or ground state is in some doubt; see the notes after the results.", "structure": {"cell": {"a": 3.749, "b": 7.329, "c": 9.604}, "sites": [["K", "4i", 0, 0, 0.3007], ["Pt", "2b", 0, 0.5, 0.5], ["Se", "4g", 0, 0.2229, 0]], "relaxed_in": "r²SCAN+rVV10", "starting_structure": "a calculated one from the Materials Project"}, "values": {"r²SCAN_gap_without_the_coupling_eV": 1.22, "r²SCAN_gap_with_the_coupling_eV": 1.2, "valence_top_at": "zone-boundary point k = (0, 0, 1)", "conduction_bottom_at": "near k = (0.26, 0.49, 0)", "valence_spin_splitting_meV": 0, "valence_spin_splitting_coefficient_α_eV_Å": 0, "conduction_spin_splitting_meV": 0, "conduction_spin_splitting_coefficient_α_eV_Å": 0}, "ground_state": {"method": "r²SCAN+rVV10", "program": "dft", "energy_above_hull_meV_per_atom": 0, "magnetic_order": "none"}, "notes_on_the_results": {"notes": ["Without the coupling, neither edge is a threefold level that lies clear of the other bands, so no split-off energy is given.", "The remaining notes are on the crystal's structure and ground state.", "Learned potentials relaxed some other structures of this formula and put them higher, and DFT didn't calculate them, so one may still be lower."]}, "run_times": {"this_property": ["r²SCAN single point, 2 runs (5 atoms): 7 s (72 k-points) and 10 s (288 k-points) on 4 vCPUs (AMD EPYC).", "r²SCAN single point with band energies, 4 runs (5 atoms, 72 k-points): from 6 s (bands at 43 k-points) to 10 s (bands at 48 k-points) on 4 vCPUs (AMD EPYC), summing to 32 s.", "r²SCAN+SOC single point with band energies (5 atoms, 72 k-points, with a search for the band edges over many further k-points): 4 s on 16 vCPUs (AMD EPYC).", "Together these used 4.3 vCPU-minutes."]}}